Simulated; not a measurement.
{"formula": "ZnMnAl4Se8", "space_group": "P-4", "property": "altermagnetism and spin splitting", "method": {"name": "r²SCAN+rVV10", "program": "dft", "known_error": "Its classing of a given order agreed with a second analysis for all 137 antiferromagnets in our tests, so it is as sure as the calculated order and structure."}, "notes": ["In the calculated order, spins are opposed in half of the Mn–Mn pairs at 5.60 Å and in all at 7.91 Å. The real crystal's pattern can be another.", "The remaining notes are on the crystal's structure and ground state.", "Without a U, the gap in r²SCAN+rVV10 of a compound with moments on an open d shell can be several times too narrow.", "r²SCAN+rVV10 can choose the wrong magnetic order, or give one to a crystal that really has none."], "values": {"is_altermagnet": false, "largest_spin_moment_within_a_sphere_μB": 4.27}, "structure": {"cell": {"a": 5.595, "c": 10.819}, "sites": [["Zn", "1a", 0, 0, 0], ["Mn", "1d", 0.5, 0.5, 0.5], ["Al", "1b", 0, 0, 0.5], ["Al", "1c", 0.5, 0.5, 0], ["Al", "2g", 0, 0.5, 0.2479], ["Se", "4h", 0.2334, 0.2468, 0.6348], ["Se", "4h", 0.2481, 0.7372, 0.8689]], "relaxed_in": "r²SCAN+rVV10", "starting_structure": "a calculated one, made by putting other elements into a structure from the Materials Project or the Crystallography Open Database and relaxing it with the learned potential PET-OMat"}, "ground_state": {"method": "r²SCAN+rVV10", "program": "dft", "energy_above_hull_meV_per_atom": 1, "magnetic_order": "antiferromagnetic"}, "notes_on_the_results": {"notes": ["It isn't an altermagnet, since a translation takes one spin's atoms to the other's, which makes the two spins' bands the same at every k-point. None of the orders that were searched is one."]}}